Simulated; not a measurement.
{"material": "MoAl₅ on 6H-SiC(0001)", "family": "contacts to silicon carbide", "design": {"semiconductor": "6H-SiC", "face": "(0001)", "contact": "MoAl5"}, "name": "MoAl₅ on 6H-SiC(0001)", "semiconductor": "6H-SiC", "semiconductor_face": "(0001)", "contact": "MoAl5", "contact_structure": "relaxed from COD 1522874", "contact_space_group": "P6_322", "spin": "none, so any magnetic order is left out", "terminating_element": null, "segregated_element": null, "method": "Periodic cells of alternating semiconductor and contact, each with two interfaces and its own orientation of the contact, which takes the strain. The learned potential PET-MAD chose each cell's endings and arrangement. Our DFT code then relaxed all but the semiconductor's middle in r²SCAN (PAW, 480 eV). A barrier joins r²SCAN's Fermi level to the bulk's HSE06 band edges through the electrostatic potential in that middle, with spin–orbit coupling in the valence edge. It is the named face's, and the interface energy is the mean of that face's and the opposite one's. The interface energy is against the bulk semiconductor and the strained contact, whose strain energy is the learned potential's, at the chemical potentials given, which are in the middle of any range that is left free, and against the pure element for any added atoms. That with no reservoir has each cell at the potentials that favour it least, of those that the two crystals allow. A relaxation has settled once its forces are under 0.12 eV/Å and the next step promises under 0.03 eV, or once they are under 0.35 eV/Å and two steps have gained under 0.03 eV.", "check_against_measurements": {"summary": "This method failed its comparison with measurements on such contacts. Against 8 published barriers of cleanly laid or reacted contacts on bare 6H-SiC, it was 0.39 eV off (root mean square), and 0.18 eV too high on average. Seven more, on oxygen-covered 3C-SiC, were 0.71 eV too low. Over all 15, the difference between two contacts was 0.51 eV off, which is worse than the 0.41 eV of predicting none, and had the right sign in only 12 of 23 pairs that differ by 0.2 eV or more. Most compounds, and interface energies, are unchecked. The calculated gaps are 0.11 to 0.14 eV under the measured ones in Hara's thesis (Kyoto University). So these values are this method's, and aren't known to be a real contact's.", "properties": {}}, "notes": ["on this polar face the barrier is rough, as the potential's slope in the semiconductor's middle is followed in a straight line to the face", "every interface is clean and at 0 K; the search lets the outer 3 to 4 Å of each crystal mix, which for a reactive metal can take up most or all of the contact, as that may be only 11 Å thick", "the search is short and can miss the lowest arrangement, and the barriers have no image lowering or band bending", "the k-mesh is shifted to leave out the zone's centre, so states at a band's very edge aren't sampled; a negative barrier means that the Fermi level lies in the band, and its size is rough", "VASP supplied the band edges' small steps from the k-mesh to the true extrema, and the spin–orbit shift", "the search could add or remove outer atoms, so the element that meets the contact needn't be the one that usually ends this face"], "electron_barrier_eV": 1.23, "hole_barrier_eV": 1.68, "hse06_band_gap_eV": 2.91, "interface_energy_J_per_m2": 1.71, "interface_energy_with_no_reservoir_J_per_m2": 1.84, "values_are": "means over the cells", "cells_without_a_result": 0, "barrier_standard_error_eV": 0.19, "barrier_standard_error_is": "from the 0.27 eV by which such a contact's cells usually scatter", "chemical_potentials_against_the_elements_eV": {"Si": -0.36, "C": -0.36, "Mo": -0.8, "Al": -0.16}, "cells": [{"contact_face": "(0001)", "contact_strains_percent": [-3.5, -3.5], "area_angstrom2": 57.4, "formula": "C64Al52Mo9Si63", "electron_barrier_eV": 1.07, "hole_barrier_eV": 1.84, "interface_energy_J_per_m2": 1.69, "rough_electron_barrier_at_the_opposite_face_eV": 1.89, "k_mesh": [4, 4, 1], "largest_force_eV_per_angstrom": 0.077, "relaxation_settled": true, "thickest_mixed_layer_angstrom": 0.0, "contact_atoms": 61, "contact_atoms_over_3.6_angstrom_from_the_semiconductors": 44, "structure_from_the_learned_potential": {"lattice_angstrom": [[-1.538, 7.993, 0.0], [-6.153, -5.329, 0.0], [-0.619, 3.45, 38.717]], "species": ["Al", "Mo", "Mo", "Al", "Al", "Mo", "Al", "Al", "Al", "Al", "Al", "Al", "Al", "Al", "Al", "Al", "C", "C", "C", "C", "C", "C", "C", "Si", "Si", "Si", "Si", "Si", "Si", "Si", "C", "C", "C", "C", "C", "C", "C", "Si", "Si", "Si", "Si", "Si", "Si", "Si", "C", "C", "C", "C", "C", "C", "C", "Si", "Si", "Si", "Si", "Si", "Si", "Si", "C", "C", "C", "C", "C", "C", "C", "Si", "Si", "Si", "Si", "Si", "Si", "Si", "C", "C", "C", "C", "C", "C", "C", "Si", "Si", "Si", "Si", "Si", "Si", "Si", "C", "C", "C", "C", "C", "C", "C", "Si", "Si", "Si", "Si", "Si", "Si", "Si", "C", "C", "C", "C", "C", "C", "C", "Si", "Si", "Si", "Si", "Si", "Si", "Si", "C", "C", "C", "C", "C", "C", "C", "Si", "Si", "Si", "Si", "Si", "Si", "Si", "C", "C", "C", "C", "C", "C", "C", "Si", "Si", "Si", "Si", "Si", "Si", "Si", "C", "Al", "Al", "Al", "Al", "Al", "Al", "Al", "Al", "Al", "Al", "Al", "Al", "Al", "Al", "Mo", "Mo", "Mo", "Al", "Al", "Al", "Al", "Al", "Al", "Al", "Al", "Al", "Al", "Al", "Al", "Al", "Al", "Al", "Al", "Mo", "Mo", "Mo", "Al", "Al", "Al", "Al", "Al", "Al", "Al", "Al", "Al"], "cartesian_positions_angstrom": [[-2.026, 1.014, -14.702], [-6.042, -2.695, -14.643], [-4.491, 1.978, -14.589], [-2.338, 3.665, -14.564], [-4.978, 4.585, -14.486], [-2.995, 6.343, -14.489], [-7.107, 2.685, -14.49], [-6.496, 0.068, -14.445], [-4.029, -0.762, -14.411], [-1.12, 0.631, -12.393], [-3.532, 3.468, -12.367], [-6.157, 3.71, -12.355], [-6.103, -1.599, -12.347], [-4.747, 0.756, -12.338], [-1.526, 6.112, -12.308], [-3.004, -1.814, -12.3], [-1.525, 0.874, -10.43], [-3.088, 3.552, -10.411], [-6.148, 3.559, -10.369], [-6.156, -1.781, -10.369], [-4.616, 0.888, -10.368], [-1.548, 6.218, -10.343], [-3.075, -1.774, -10.326], [-3.069, 1.766, -9.818], [-1.547, 4.432, -9.787], [-6.154, -3.552, -9.776], [-6.154, 1.779, -9.77], [-4.619, -0.887, -9.758], [-1.538, -0.887, -9.751], [-4.618, 4.442, -9.748], [-3.069, 1.774, -7.9], [-1.547, 4.436, -7.881], [-6.156, -3.555, -7.876], [-6.154, 1.777, -7.87], [-4.619, -0.889, -7.863], [-1.539, -0.883, -7.86], [-4.614, 4.438, -7.86], [-1.541, 2.662, -7.248], [-4.61, 2.658, -7.247], [-6.16, -0.002, -7.244], [-3.08, 0.003, -7.243], [-4.618, -2.666, -7.238], [-3.077, 5.329, -7.238], [-6.152, -5.328, -7.238], [-4.617, -2.666, -5.342], [-6.158, -0.0, -5.346], [-3.079, 0.002, -5.345], [-4.613, 2.662, -5.348], [0.0, 0.0, -5.342], [-1.541, 2.663, -5.348], [-3.077, 5.33, -5.342], [-6.155, -3.553, -4.722], [-1.54, 4.44, -4.723], [-4.617, -0.888, -4.724], [-6.153, 1.776, -4.724], [-1.54, -0.886, -4.723], [-3.077, 1.776, -4.722], [-4.615, 4.439, -4.724], [-6.153, -3.553, -2.831], [-1.538, 4.441, -2.831], [-4.615, -0.888, -2.831], [-6.153, 1.776, -2.831], [-1.538, -0.888, -2.831], [-3.077, 1.776, -2.831], [-4.615, 4.441, -2.831], [-1.538, 0.888, -2.204], [-3.077, 3.553, -2.204], [-6.153, -1.776, -2.204], [-1.538, 6.217, -2.204], [-3.077, -1.776, -2.204], [-4.615, 0.888, -2.204], [-6.153, 3.553, -2.204], [-1.538, 0.888, -0.317], [-3.077, 3.553, -0.317], [-6.153, -1.776, -0.317], [-1.538, 6.217, -0.317], [-3.077, -1.776, -0.317], [-4.615, 0.888, -0.317], [-6.153, 3.553, -0.317], [-4.615, -2.664, 0.314], [-6.153, 0.0, 0.314], [-3.077, 0.0, 0.314], [-4.615, 2.664, 0.314], [0.0, 0.0, 0.314], [-1.538, 2.664, 0.314], [-3.077, 5.329, 0.314], [-4.615, -2.664, 2.206], [-6.153, 0.0, 2.206], [-3.077, 0.0, 2.206], [-4.615, 2.664, 2.206], [0.0, 0.0, 2.206], [-1.538, 2.664, 2.206], [-3.077, 5.329, 2.206], [-1.538, 0.888, 2.831], [-3.077, 3.553, 2.831], [-6.153, -1.776, 2.831], [-1.538, 6.217, 2.831], [-3.077, -1.776, 2.831], [-4.615, 0.888, 2.831], [-6.153, 3.553, 2.831], [-1.54, 0.887, 4.724], [-3.077, 3.553, 4.722], [-6.153, -1.775, 4.722], [-1.539, 6.22, 4.724], [-3.074, -1.776, 4.724], [-4.615, 0.889, 4.722], [-6.153, 3.553, 4.722], [-6.155, -3.553, 5.342], [-1.539, 4.443, 5.343], [-4.613, -0.888, 5.343], [-6.152, 1.778, 5.346], [-1.538, -0.888, 5.355], [-3.078, 1.778, 5.346], [-4.615, 4.44, 5.346], [-4.613, -0.887, 7.236], [-1.538, 4.446, 7.235], [-6.156, -3.552, 7.235], [-4.618, 4.438, 7.241], [-3.079, 1.782, 7.242], [-6.149, 1.778, 7.242], [-1.538, -0.886, 7.257], [-4.619, -2.665, 7.854], [-1.538, 2.672, 7.855], [-6.15, -0.0, 7.855], [-7.682, 2.668, 7.87], [-3.08, 5.321, 7.869], [-3.084, 0.009, 7.87], [-4.615, 2.666, 7.876], [-4.632, -2.674, 9.753], [-6.138, -0.006, 9.755], [-1.542, 2.685, 9.755], [-3.084, 5.318, 9.779], [-7.68, 2.665, 9.78], [-3.085, 0.011, 9.781], [-4.617, 2.666, 9.797], [-1.54, -0.889, 10.357], [-6.178, -3.549, 10.393], [-4.608, -0.909, 10.394], [-1.527, 4.461, 10.396], [-3.065, 1.795, 10.421], [-6.146, 1.757, 10.422], [-4.64, 4.444, 10.422], [-1.54, -0.892, 12.147], [-5.17, 1.214, 12.894], [-5.598, 3.867, 12.898], [-3.082, 2.908, 12.9], [-4.626, -1.445, 12.947], [-1.051, 4.704, 12.947], [-0.475, 2.066, 12.951], [-3.678, 5.504, 13.004], [-2.619, 0.428, 13.007], [-7.55, 2.052, 13.007], [-4.618, 2.661, 15.105], [-6.154, -1.778, 15.17], [-4.107, 0.01, 15.186], [-5.631, -4.445, 15.185], [-2.574, 4.43, 15.188], [-6.683, 0.866, 15.222], [-3.6, -2.648, 15.222], [-2.032, 1.767, 15.225], [-1.542, -0.891, 15.248], [-3.086, -1.178, 17.468], [-6.153, 2.372, 17.443], [-1.541, 3.262, 17.45], [-5.139, -2.964, 17.45], [-2.057, 5.915, 17.464], [-3.597, 1.479, 17.452], [-1.021, 0.591, 17.467], [-4.108, 4.139, 17.445], [-5.637, -0.301, 17.456], [-4.108, -0.002, 19.713], [-5.637, -4.439, 19.689], [-2.574, 4.433, 19.671], [-3.604, -2.662, 19.688], [-6.658, 0.887, 19.682], [-2.052, 1.77, 19.695], [-1.537, -0.891, 19.697], [-4.62, 2.664, 19.698], [-6.161, -1.786, 19.696], [-2.573, 0.275, 21.958], [-5.647, 3.856, 21.96], [-1.031, 4.716, 21.885], [-4.655, -1.454, 21.958], [-1.516, 7.394, 21.909], [-3.075, 2.94, 21.919], [-3.609, 5.639, 21.88], [-5.114, 1.195, 21.952], [-0.515, 2.035, 21.956]]}, "structure_relaxed_in_r2scan": {"lattice_angstrom": [[-1.538, 7.993, 0.0], [-6.153, -5.329, 0.0], [-0.601, 3.522, 38.74]], "species": ["Al", "Mo", "Mo", "Al", "Al", "Mo", "Al", "Al", "Al", "Al", "Al", "Al", "Al", "Al", "Al", "Al", "C", "C", "C", "C", "C", "C", "C", "Si", "Si", "Si", "Si", "Si", "Si", "Si", "C", "C", "C", "C", "C", "C", "C", "Si", "Si", "Si", "Si", "Si", "Si", "Si", "C", "C", "C", "C", "C", "C", "C", "Si", "Si", "Si", "Si", "Si", "Si", "Si", "C", "C", "C", "C", "C", "C", "C", "Si", "Si", "Si", "Si", "Si", "Si", "Si", "C", "C", "C", "C", "C", "C", "C", "Si", "Si", "Si", "Si", "Si", "Si", "Si", "C", "C", "C", "C", "C", "C", "C", "Si", "Si", "Si", "Si", "Si", "Si", "Si", "C", "C", "C", "C", "C", "C", "C", "Si", "Si", "Si", "Si", "Si", "Si", "Si", "C", "C", "C", "C", "C", "C", "C", "Si", "Si", "Si", "Si", "Si", "Si", "Si", "C", "C", "C", "C", "C", "C", "C", "Si", "Si", "Si", "Si", "Si", "Si", "Si", "C", "Al", "Al", "Al", "Al", "Al", "Al", "Al", "Al", "Al", "Al", "Al", "Al", "Al", "Al", "Mo", "Mo", "Mo", "Al", "Al", "Al", "Al", "Al", "Al", "Al", "Al", "Al", "Al", "Al", "Al", "Al", "Al", "Al", "Al", "Mo", "Mo", "Mo", "Al", "Al", "Al", "Al", "Al", "Al", "Al", "Al", "Al"], "cartesian_positions_angstrom": [[-2.049, 0.919, -14.733], [-6.068, -2.79, -14.562], [-4.491, 1.946, -14.56], [-2.35, 3.606, -14.577], [-4.984, 4.538, -14.516], [-2.996, 6.266, -14.483], [-7.12, 2.611, -14.487], [-6.522, -0.006, -14.408], [-4.053, -0.8, -14.367], [-1.079, 0.832, -12.41], [-3.536, 3.481, -12.365], [-6.128, 3.672, -12.347], [-6.031, -1.609, -12.299], [-4.819, 0.771, -12.297], [-1.523, 6.184, -12.284], [-3.002, -1.851, -12.286], [-1.524, 0.89, -10.444], [-3.084, 3.558, -10.422], [-6.153, 3.557, -10.346], [-6.151, -1.772, -10.345], [-4.62, 0.889, -10.346], [-1.545, 6.225, -10.33], [-3.075, -1.768, -10.326], [-3.071, 1.775, -9.816], [-1.544, 4.44, -9.78], [-6.154, -3.543, -9.764], [-6.156, 1.777, -9.747], [-4.616, -0.882, -9.741], [-1.535, -0.874, -9.761], [-4.611, 4.448, -9.752], [-3.066, 1.779, -7.899], [-1.546, 4.44, -7.877], [-6.155, -3.553, -7.869], [-6.153, 1.782, -7.858], [-4.616, -0.887, -7.853], [-1.539, -0.873, -7.866], [-4.611, 4.441, -7.864], [-1.54, 2.666, -7.246], [-4.607, 2.663, -7.246], [-6.158, -0.0, -7.24], [-3.077, 0.008, -7.242], [-4.615, -2.664, -7.238], [-3.075, 5.337, -7.242], [-6.152, -5.324, -7.234], [-4.614, -2.665, -5.342], [-6.156, 0.001, -5.344], [-3.077, 0.005, -5.344], [-4.61, 2.664, -5.347], [0.001, 0.003, -5.34], [-1.539, 2.666, -5.346], [-3.076, 5.333, -5.345], [-6.154, -3.551, -4.721], [-1.539, 4.442, -4.722], [-4.616, -0.887, -4.723], [-6.152, 1.778, -4.723], [-1.538, -0.885, -4.722], [-3.075, 1.778, -4.721], [-4.613, 4.441, -4.723], [-6.153, -3.553, -2.831], [-1.538, 4.441, -2.831], [-4.615, -0.888, -2.831], [-6.153, 1.776, -2.831], [-1.538, -0.888, -2.831], [-3.077, 1.776, -2.831], [-4.615, 4.441, -2.831], [-1.538, 0.888, -2.204], [-3.077, 3.553, -2.204], [-6.153, -1.776, -2.204], [-1.538, 6.217, -2.204], [-3.077, -1.776, -2.204], [-4.615, 0.888, -2.204], [-6.153, 3.553, -2.204], [-1.538, 0.888, -0.317], [-3.077, 3.553, -0.317], [-6.153, -1.776, -0.317], [-1.538, 6.217, -0.317], [-3.077, -1.776, -0.317], [-4.615, 0.888, -0.317], [-6.153, 3.553, -0.317], [-4.615, -2.664, 0.314], [-6.153, 0.0, 0.314], [-3.077, 0.0, 0.314], [-4.615, 2.664, 0.314], [0.0, 0.0, 0.314], [-1.538, 2.664, 0.314], [-3.077, 5.329, 0.314], [-4.615, -2.664, 2.206], [-6.153, 0.0, 2.206], [-3.077, 0.0, 2.206], [-4.615, 2.664, 2.206], [0.0, 0.0, 2.206], [-1.538, 2.664, 2.206], [-3.077, 5.329, 2.206], [-1.538, 0.888, 2.831], [-3.077, 3.553, 2.831], [-6.153, -1.776, 2.831], [-1.538, 6.217, 2.831], [-3.077, -1.776, 2.831], [-4.615, 0.888, 2.831], [-6.153, 3.553, 2.831], [-1.541, 0.884, 4.724], [-3.078, 3.55, 4.721], [-6.155, -1.778, 4.722], [-1.54, 6.218, 4.724], [-3.076, -1.779, 4.724], [-4.617, 0.886, 4.72], [-6.154, 3.552, 4.72], [-6.156, -3.556, 5.34], [-1.54, 4.441, 5.341], [-4.614, -0.89, 5.341], [-6.154, 1.776, 5.343], [-1.54, -0.891, 5.354], [-3.08, 1.774, 5.342], [-4.615, 4.437, 5.343], [-4.613, -0.893, 7.232], [-1.539, 4.443, 7.231], [-6.159, -3.557, 7.23], [-4.616, 4.435, 7.236], [-3.082, 1.775, 7.234], [-6.152, 1.776, 7.235], [-1.54, -0.892, 7.259], [-4.621, -2.674, 7.852], [-1.544, 2.668, 7.85], [-6.148, -0.003, 7.852], [-7.682, 2.665, 7.871], [-3.081, 5.314, 7.873], [-3.086, 0.005, 7.871], [-4.616, 2.661, 7.866], [-4.634, -2.687, 9.744], [-6.134, -0.009, 9.746], [-1.549, 2.68, 9.74], [-3.087, 5.311, 9.784], [-7.68, 2.658, 9.78], [-3.085, 0.008, 9.782], [-4.617, 2.66, 9.778], [-1.54, -0.894, 10.362], [-6.19, -3.545, 10.397], [-4.614, -0.927, 10.394], [-1.512, 4.451, 10.396], [-3.067, 1.803, 10.41], [-6.136, 1.748, 10.415], [-4.651, 4.431, 10.414], [-1.542, -0.898, 12.162], [-5.169, 1.221, 12.914], [-5.599, 3.872, 12.92], [-3.081, 2.916, 12.912], [-4.624, -1.425, 12.918], [-1.067, 4.701, 12.922], [-0.454, 2.062, 12.918], [-3.684, 5.51, 13.041], [-2.605, 0.438, 13.026], [-7.557, 2.054, 13.042], [-4.61, 2.666, 15.154], [-6.15, -1.776, 15.159], [-4.097, 0.007, 15.216], [-5.633, -4.441, 15.212], [-2.566, 4.444, 15.215], [-6.679, 0.873, 15.283], [-3.594, -2.641, 15.285], [-2.02, 1.772, 15.27], [-1.539, -0.887, 15.276], [-3.074, -1.18, 17.498], [-6.142, 2.372, 17.47], [-1.532, 3.264, 17.471], [-5.138, -2.958, 17.474], [-2.051, 5.928, 17.487], [-3.592, 1.489, 17.476], [-1.027, 0.595, 17.488], [-4.115, 4.142, 17.47], [-5.635, -0.3, 17.471], [-4.106, 0.006, 19.732], [-5.633, -4.434, 19.72], [-2.57, 4.44, 19.696], [-3.602, -2.658, 19.728], [-6.657, 0.892, 19.72], [-2.049, 1.772, 19.726], [-1.535, -0.888, 19.727], [-4.619, 2.678, 19.737], [-6.159, -1.777, 19.724], [-2.55, 0.285, 21.981], [-5.626, 3.874, 22.01], [-1.018, 4.731, 21.927], [-4.649, -1.445, 21.998], [-1.5, 7.399, 21.954], [-3.074, 2.928, 21.938], [-3.609, 5.659, 21.917], [-5.125, 1.209, 21.995], [-0.51, 2.052, 21.987]]}}, {"contact_face": "(0001)", "contact_strains_percent": [-3.5, -3.5], "area_angstrom2": 57.4, "formula": "C63Al43Mo9Si63", "electron_barrier_eV": 1.38, "hole_barrier_eV": 1.53, "interface_energy_J_per_m2": 1.74, "rough_electron_barrier_at_the_opposite_face_eV": 1.92, "k_mesh": [4, 4, 1], "largest_force_eV_per_angstrom": 0.166, "relaxation_settled": true, "thickest_mixed_layer_angstrom": 0.0, "contact_atoms": 52, "contact_atoms_over_3.6_angstrom_from_the_semiconductors": 36, "structure_from_the_learned_potential": {"lattice_angstrom": [[-1.538, -7.993, 0.0], [6.153, -5.329, 0.0], [0.81, -1.145, 36.292]], "species": ["Al", "Mo", "Mo", "Al", "Al", "Al", "Mo", "Al", "Al", "Al", "Al", "Al", "Al", "Al", "Al", "Al", "C", "C", "C", "C", "C", "C", "C", "Si", "Si", "Si", "Si", "Si", "Si", "Si", "C", "C", "C", "C", "C", "C", "C", "Si", "Si", "Si", "Si", "Si", "Si", "Si", "C", "C", "C", "C", "C", "C", "C", "Si", "Si", "Si", "Si", "Si", "Si", "Si", "C", "C", "C", "C", "C", "C", "C", "Si", "Si", "Si", "Si", "Si", "Si", "Si", "C", "C", "C", "C", "C", "C", "C", "Si", "Si", "Si", "Si", "Si", "Si", "Si", "C", "C", "C", "C", "C", "C", "C", "Si", "Si", "Si", "Si", "Si", "Si", "Si", "C", "C", "C", "C", "C", "C", "C", "Si", "Si", "Si", "Si", "Si", "Si", "Si", "C", "C", "C", "C", "C", "C", "C", "Si", "Si", "Si", "Si", "Si", "Si", "Si", "C", "C", "C", "C", "C", "C", "C", "Si", "Si", "Si", "Si", "Si", "Si", "Si", "Mo", "Al", "Al", "Al", "Al", "Al", "Al", "Mo", "Mo", "Al", "Al", "Al", "Al", "Al", "Al", "Al", "Al", "Al", "Al", "Al", "Al", "Al", "Al", "Al", "Mo", "Mo", "Mo", "Al", "Al", "Al", "Al", "Al", "Al", "Al", "Al", "Al"], "cartesian_positions_angstrom": [[1.174, -9.449, -14.695], [2.381, -4.119, -14.641], [-0.88, -7.786, -14.582], [0.27, -2.509, -14.557], [4.316, -6.006, -14.512], [3.355, -11.217, -14.488], [3.766, -8.614, -14.483], [-0.234, -5.101, -14.44], [1.713, -6.828, -14.411], [1.986, -10.02, -12.39], [-0.16, -1.366, -12.372], [4.472, -4.549, -12.357], [0.022, -6.936, -12.336], [1.389, -4.582, -12.34], [3.154, -7.141, -12.309], [4.721, -9.716, -12.303], [1.557, -9.78, -10.431], [-0.007, -1.769, -10.41], [-0.002, -7.107, -10.367], [4.609, -4.45, -10.369], [1.539, -4.438, -10.366], [4.606, -9.764, -10.338], [3.071, -7.11, -10.331], [0.012, -8.888, -9.819], [0.001, -3.544, -9.782], [4.609, -11.55, -9.769], [3.073, -3.556, -9.774], [1.533, -6.217, -9.758], [3.072, -8.884, -9.752], [4.61, -6.219, -9.749], [0.004, -8.889, -7.901], [-0.001, -3.544, -7.878], [3.076, -3.551, -7.875], [4.612, -11.549, -7.87], [1.535, -6.216, -7.863], [4.617, -6.219, -7.861], [3.07, -8.886, -7.861], [-1.531, -7.998, -7.247], [1.538, -2.663, -7.247], [-0.003, -5.325, -7.243], [1.532, -7.995, -7.242], [3.075, -5.328, -7.238], [3.075, -10.662, -7.237], [4.613, -7.996, -7.237], [3.075, -10.66, -5.341], [1.535, -7.994, -5.344], [-0.002, -5.327, -5.345], [4.613, -7.994, -5.341], [3.076, -5.328, -5.342], [1.537, -2.664, -5.347], [0.003, -0.002, -5.347], [3.075, -3.552, -4.722], [-0.0, -8.882, -4.722], [4.615, -11.547, -4.723], [3.074, -8.882, -4.722], [1.536, -6.217, -4.724], [-0.001, -3.552, -4.723], [4.615, -6.217, -4.724], [3.077, -3.553, -2.831], [0.0, -8.882, -2.831], [4.615, -11.546, -2.831], [3.077, -8.882, -2.831], [1.538, -6.217, -2.831], [0.0, -3.553, -2.831], [4.615, -6.217, -2.831], [1.538, -4.441, -2.204], [0.0, -1.776, -2.204], [4.615, -4.441, -2.204], [1.538, -9.77, -2.204], [0.0, -7.105, -2.204], [4.615, -9.77, -2.204], [3.077, -7.105, -2.204], [1.538, -4.441, -0.317], [0.0, -1.776, -0.317], [4.615, -4.441, -0.317], [1.538, -9.77, -0.317], [0.0, -7.105, -0.317], [4.615, -9.77, -0.317], [3.077, -7.105, -0.317], [3.077, -10.658, 0.314], [1.538, -7.993, 0.314], [0.0, -5.329, 0.314], [4.615, -7.993, 0.314], [3.077, -5.329, 0.314], [1.538, -2.664, 0.314], [0.0, 0.0, 0.314], [3.077, -10.658, 2.206], [1.538, -7.993, 2.206], [0.0, -5.329, 2.206], [4.615, -7.993, 2.206], [3.077, -5.329, 2.206], [1.538, -2.664, 2.206], [0.0, 0.0, 2.206], [1.538, -4.441, 2.831], [0.0, -1.776, 2.831], [4.615, -4.441, 2.831], [1.538, -9.77, 2.831], [0.0, -7.105, 2.831], [4.615, -9.77, 2.831], [3.077, -7.105, 2.831], [1.536, -4.446, 4.719], [0.002, -1.772, 4.723], [4.612, -4.436, 4.719], [1.534, -9.77, 4.724], [0.003, -7.108, 4.724], [4.615, -9.769, 4.719], [3.083, -7.104, 4.719], [3.068, -3.554, 5.347], [0.0, -8.881, 5.363], [4.615, -11.548, 5.342], [3.075, -8.881, 5.342], [1.545, -6.224, 5.347], [0.002, -3.551, 5.342], [4.618, -6.208, 5.347], [-0.0, -3.551, 7.227], [3.076, -8.88, 7.228], [4.614, -11.544, 7.228], [4.623, -6.198, 7.244], [1.55, -6.232, 7.244], [3.056, -3.553, 7.244], [-0.0, -8.88, 7.262], [4.617, -7.983, 7.834], [0.007, -5.334, 7.834], [3.067, -10.659, 7.835], [3.077, -5.327, 7.857], [1.516, -2.658, 7.901], [-1.524, -7.976, 7.9], [1.545, -8.012, 7.9], [4.62, -7.963, 9.713], [0.021, -5.347, 9.713], [3.047, -10.666, 9.715], [-1.517, -7.948, 9.813], [1.563, -8.034, 9.814], [1.487, -2.666, 9.815], [3.076, -5.327, 9.806], [1.557, -6.248, 10.366], [4.634, -6.182, 10.366], [3.037, -3.552, 10.369], [4.613, -11.441, 10.398], [3.166, -8.93, 10.399], [-0.091, -3.606, 10.4], [-0.001, -8.88, 10.595], [3.08, -5.325, 12.41], [1.068, -3.484, 12.693], [2.496, -7.984, 12.696], [4.142, -12.493, 12.697], [2.036, -10.604, 12.757], [5.188, -7.107, 12.759], [0.487, -6.256, 12.76], [4.62, -9.77, 12.788], [0.006, -8.878, 13.128], [1.54, -5.049, 14.948], [3.61, -6.803, 14.952], [4.095, -4.131, 14.946], [3.054, -9.441, 14.983], [-0.474, -3.245, 14.986], [-1.032, -5.956, 14.99], [-0.022, -0.572, 15.109], [2.05, -2.399, 15.105], [1.057, -7.684, 15.111], [0.509, -6.202, 17.264], [2.073, -10.649, 17.241], [5.126, -7.12, 17.275], [4.623, -9.76, 17.256], [-0.007, -8.878, 17.302], [3.091, -5.336, 17.212], [1.03, -3.567, 17.275], [2.575, -7.984, 17.286], [4.098, -12.424, 17.284], [3.591, -10.949, 19.504], [0.506, -2.104, 19.52], [2.066, -6.504, 19.52], [2.582, -3.859, 19.439], [4.098, -8.282, 19.541], [-0.498, -7.391, 19.527], [-0.008, -4.755, 19.531], [1.526, -9.154, 19.476], [4.665, -5.634, 19.506]]}, "structure_relaxed_in_r2scan": {"lattice_angstrom": [[-1.538, -7.993, 0.0], [6.153, -5.329, 0.0], [0.742, -1.246, 36.359]], "species": ["Al", "Mo", "Mo", "Al", "Al", "Al", "Mo", "Al", "Al", "Al", "Al", "Al", "Al", "Al", "Al", "Al", "C", "C", "C", "C", "C", "C", "C", "Si", "Si", "Si", "Si", "Si", "Si", "Si", "C", "C", "C", "C", "C", "C", "C", "Si", "Si", "Si", "Si", "Si", "Si", "Si", "C", "C", "C", "C", "C", "C", "C", "Si", "Si", "Si", "Si", "Si", "Si", "Si", "C", "C", "C", "C", "C", "C", "C", "Si", "Si", "Si", "Si", "Si", "Si", "Si", "C", "C", "C", "C", "C", "C", "C", "Si", "Si", "Si", "Si", "Si", "Si", "Si", "C", "C", "C", "C", "C", "C", "C", "Si", "Si", "Si", "Si", "Si", "Si", "Si", "C", "C", "C", "C", "C", "C", "C", "Si", "Si", "Si", "Si", "Si", "Si", "Si", "C", "C", "C", "C", "C", "C", "C", "Si", "Si", "Si", "Si", "Si", "Si", "Si", "C", "C", "C", "C", "C", "C", "C", "Si", "Si", "Si", "Si", "Si", "Si", "Si", "Mo", "Al", "Al", "Al", "Al", "Al", "Al", "Mo", "Mo", "Al", "Al", "Al", "Al", "Al", "Al", "Al", "Al", "Al", "Al", "Al", "Al", "Al", "Al", "Al", "Mo", "Mo", "Mo", "Al", "Al", "Al", "Al", "Al", "Al", "Al", "Al", "Al"], "cartesian_positions_angstrom": [[1.274, -9.325, -14.716], [2.464, -3.984, -14.559], [-0.836, -7.721, -14.555], [0.34, -2.416, -14.568], [4.37, -5.937, -14.539], [3.427, -11.124, -14.474], [3.862, -8.528, -14.503], [-0.166, -4.997, -14.394], [1.756, -6.731, -14.362], [1.754, -10.18, -12.402], [-0.171, -1.339, -12.363], [4.507, -4.543, -12.354], [0.025, -6.882, -12.295], [1.465, -4.646, -12.298], [3.184, -7.119, -12.283], [4.66, -9.726, -12.283], [1.543, -9.786, -10.44], [-0.007, -1.772, -10.42], [-0.001, -7.102, -10.345], [4.613, -4.441, -10.351], [1.542, -4.448, -10.342], [4.607, -9.769, -10.333], [3.073, -7.115, -10.322], [0.004, -8.886, -9.812], [0.002, -3.549, -9.779], [4.614, -11.545, -9.751], [3.07, -3.558, -9.759], [1.535, -6.222, -9.738], [3.067, -8.893, -9.762], [4.612, -6.225, -9.752], [0.003, -8.893, -7.897], [-0.004, -3.547, -7.877], [3.076, -3.553, -7.867], [4.611, -11.55, -7.86], [1.536, -6.22, -7.852], [4.617, -6.22, -7.864], [3.064, -8.89, -7.867], [-1.533, -8.0, -7.245], [1.535, -2.666, -7.244], [-0.003, -5.327, -7.239], [1.531, -8.0, -7.24], [3.076, -5.331, -7.236], [3.073, -10.662, -7.233], [4.608, -7.999, -7.242], [3.075, -10.66, -5.34], [1.534, -7.997, -5.344], [-0.002, -5.327, -5.343], [4.611, -7.996, -5.344], [3.077, -5.33, -5.341], [1.536, -2.665, -5.346], [0.003, -0.003, -5.346], [3.075, -3.554, -4.72], [-0.0, -8.884, -4.72], [4.615, -11.548, -4.721], [3.074, -8.883, -4.72], [1.537, -6.218, -4.722], [-0.002, -3.553, -4.721], [4.616, -6.219, -4.722], [3.077, -3.553, -2.831], [0.0, -8.882, -2.831], [4.615, -11.546, -2.831], [3.077, -8.882, -2.831], [1.538, -6.217, -2.831], [0.0, -3.553, -2.831], [4.615, -6.217, -2.831], [1.538, -4.441, -2.204], [0.0, -1.776, -2.204], [4.615, -4.441, -2.204], [1.538, -9.77, -2.204], [0.0, -7.105, -2.204], [4.615, -9.77, -2.204], [3.077, -7.105, -2.204], [1.538, -4.441, -0.317], [0.0, -1.776, -0.317], [4.615, -4.441, -0.317], [1.538, -9.77, -0.317], [0.0, -7.105, -0.317], [4.615, -9.77, -0.317], [3.077, -7.105, -0.317], [3.077, -10.658, 0.314], [1.538, -7.993, 0.314], [0.0, -5.329, 0.314], [4.615, -7.993, 0.314], [3.077, -5.329, 0.314], [1.538, -2.664, 0.314], [0.0, 0.0, 0.314], [3.077, -10.658, 2.206], [1.538, -7.993, 2.206], [0.0, -5.329, 2.206], [4.615, -7.993, 2.206], [3.077, -5.329, 2.206], [1.538, -2.664, 2.206], [0.0, 0.0, 2.206], [1.538, -4.441, 2.831], [0.0, -1.776, 2.831], [4.615, -4.441, 2.831], [1.538, -9.77, 2.831], [0.0, -7.105, 2.831], [4.615, -9.77, 2.831], [3.077, -7.105, 2.831], [1.535, -4.445, 4.719], [0.007, -1.777, 4.723], [4.612, -4.436, 4.719], [1.536, -9.763, 4.723], [-0.004, -7.11, 4.723], [4.615, -9.769, 4.726], [3.081, -7.105, 4.719], [3.068, -3.545, 5.336], [-0.0, -8.881, 5.367], [4.613, -11.548, 5.348], [3.076, -8.879, 5.348], [1.536, -6.227, 5.336], [0.002, -3.553, 5.348], [4.625, -6.213, 5.336], [0.001, -3.554, 7.242], [3.076, -8.879, 7.243], [4.612, -11.546, 7.242], [4.631, -6.208, 7.218], [1.537, -6.234, 7.22], [3.061, -3.541, 7.218], [-0.0, -8.881, 7.282], [4.618, -7.978, 7.846], [0.009, -5.34, 7.848], [3.061, -10.661, 7.848], [3.077, -5.328, 7.788], [1.527, -2.667, 7.908], [-1.537, -7.983, 7.908], [1.545, -8.0, 7.911], [4.619, -7.961, 9.738], [0.025, -5.35, 9.741], [3.043, -10.669, 9.74], [-1.539, -7.97, 9.836], [1.557, -8.006, 9.839], [1.514, -2.674, 9.834], [3.077, -5.328, 9.643], [1.611, -6.199, 10.388], [4.564, -6.166, 10.381], [3.052, -3.622, 10.384], [4.609, -11.471, 10.394], [3.143, -8.915, 10.398], [-0.064, -3.593, 10.391], [-0.004, -8.882, 10.62], [3.066, -5.337, 12.766], [1.029, -3.493, 12.741], [2.496, -8.016, 12.742], [4.139, -12.473, 12.735], [1.995, -10.654, 12.816], [5.146, -7.072, 12.822], [0.516, -6.261, 12.815], [4.605, -9.768, 12.84], [-0.011, -8.878, 13.194], [1.541, -5.033, 15.038], [3.586, -6.824, 15.039], [4.107, -4.147, 15.042], [3.051, -9.467, 15.03], [-0.483, -3.239, 15.035], [-1.015, -5.968, 15.028], [-0.031, -0.586, 15.167], [2.051, -2.402, 15.155], [1.052, -7.684, 15.163], [0.522, -6.205, 17.33], [2.079, -10.654, 17.307], [5.128, -7.122, 17.334], [4.636, -9.765, 17.317], [0.002, -8.875, 17.358], [3.097, -5.338, 17.329], [1.044, -3.556, 17.353], [2.584, -7.991, 17.357], [4.12, -12.422, 17.364], [3.61, -10.956, 19.574], [0.517, -2.104, 19.586], [2.079, -6.495, 19.631], [2.594, -3.868, 19.534], [4.086, -8.298, 19.602], [-0.486, -7.393, 19.614], [0.0, -4.757, 19.599], [1.522, -9.149, 19.549], [4.668, -5.637, 19.6]]}}], "notes_on_the_results": {"notes": ["the search could add or remove atoms at the chemical potentials given, as if from a reservoir, and the interface energy includes what that gained; had the two crystals been their only source, with pure elements left over, the same cells would give 1.84 J/m², or less if those elements reacted in turn"]}, "run_times": ["structure search with the learned potential PET-MAD, 3 runs (178 to 264 atoms): 999 to 2,390 s each on 16 vCPUs (AMD EPYC).", "r²SCAN relaxation in our DFT code, 2 runs (178 to 188 atoms): 198 to 384 s each on 16 vCPUs (Intel Xeon).", "r²SCAN single point in our DFT code (188 atoms): 715 s on 16 vCPUs (AMD EPYC).", "r²SCAN single point in our DFT code (178 atoms): 143 s on 16 vCPUs (Intel Xeon)."]}